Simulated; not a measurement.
{"formula": "Rb2As3", "space_group": "Fmmm", "property": "spin–orbit splittings at the band edges", "method": {"name": "r²SCAN with spin–orbit coupling", "program": "dft", "known_error": "In our tests on 11 semiconductors with no atom heavier than tellurium, r²SCAN's split-off energies were typically 5% under the measured ones (in Carrier and Wei, arXiv:cond-mat/0403409), while its gaps are usually too narrow, and its spin splittings have had only one test against measurement (Sakano et al., arXiv:1205.3005)."}, "notes": ["The bands, and so the gap, were made self-consistent with spin–orbit coupling, with no atom moved.", "The crystal has an inversion, which with time reversal keeps every level twofold, so no band's spins are split.", "Coordinates of k are in the reciprocal axes of the conventional cell."], "caution": "The crystal's structure or ground state is in some doubt; see the notes after the results.", "structure": {"cell": {"a": 9.049, "b": 10.098, "c": 15.087}, "sites": [["Rb", "8f", 0.25, 0.25, 0.25], ["Rb", "8h", 0, 0.2364, 0], ["As", "8i", 0, 0, 0.341], ["As", "16n", 0.2282, 0, 0.4209]], "relaxed_in": "r²SCAN+rVV10", "starting_structure": "a calculated one from the Materials Project"}, "values": {"r²SCAN_gap_without_the_coupling_eV": 0.66, "r²SCAN_gap_with_the_coupling_eV": 0.65, "valence_top_at": "zone-boundary point k = (0, 1, 0)", "conduction_bottom_at": "near k = (0.15, 1, 0.02)", "valence_spin_splitting_meV": 0, "valence_spin_splitting_coefficient_α_eV_Å": 0, "conduction_spin_splitting_meV": 0, "conduction_spin_splitting_coefficient_α_eV_Å": 0}, "ground_state": {"method": "r²SCAN+rVV10", "program": "dft", "energy_above_hull_meV_per_atom": 0, "magnetic_order": "none"}, "notes_on_the_results": {"notes": ["Without the coupling, neither edge is a threefold level that lies clear of the other bands, so no split-off energy is given.", "The remaining notes are on the crystal's structure and ground state.", "At its size, the gap in r²SCAN+rVV10 is typically 20 to 40% too narrow, by our tests, and can be under half the real one."]}, "run_times": {"this_property": ["r²SCAN single point, 2 runs (10 atoms): 8 s (32 k-points) and 15 s (128 k-points) on 4 vCPUs (AMD EPYC).", "r²SCAN single point with band energies (10 atoms, 75 k-points, bands at 71 k-points): 7 s on 16 vCPUs (AMD EPYC).", "r²SCAN single point with band energies, 3 runs (10 atoms, 75 k-points): from 11 s (bands at 5 k-points) to 14 s (bands at 10 k-points) on 4 vCPUs (AMD EPYC), summing to 37 s.", "r²SCAN+SOC single point with band energies (10 atoms, 45 k-points, with a search for the band edges over many further k-points): 18 s on 16 vCPUs (AMD EPYC).", "Together these used 11 vCPU-minutes."]}}